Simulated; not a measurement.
{"formula": "Sr2NpPuO6", "space_group": "P2_1/c", "property": "Bader charges", "method": {"name": "r²SCAN+U (U = 1 eV on Np and 1 eV on Pu), with Bader's analysis of the density", "program": "our DFT code", "known_error": "In our tests on over 100 crystals, our DFT code's and VASP's mean charges of an element differed by 0.01 e in the median, and by about 0.3 e at most, in perchlorates, where our DFT code's match a calculation with all the electrons."}, "notes": ["A Bader charge is not an oxidation state: in a salt it's usually smaller, and in an alloy it also counts how the atoms share the space.", "Our own script averages the atoms' charges, and gives any maximum of the density on a bond between two like atoms of a non-metal or metalloid to those atoms.", "The values leave out spin–orbit coupling.", "The remaining notes are on the crystal's structure and ground state.", "The ground state's moments on neptunium and plutonium are the spins alone, without the orbital moments that spin–orbit coupling brings. The real moments on neptunium and plutonium, and their order, may be quite different, or they may vanish.", "r²SCAN+U can choose the wrong magnetic order, or give one to a crystal that really has none."], "values": {"mean_charges_e": {"Sr": 1.61, "Np": 2.47, "Pu": 2.4, "O": -1.35}, "mean_basin_volumes_Å3": {"Sr": 17.1, "Np": 16.4, "Pu": 16.1, "O": 15.3}}, "structure": {"cell": {"a": 5.989, "b": 6.165, "c": 10.477, "beta": 125.06}, "sites": [["Sr", "4e", 0.2408, 0.0471, 0.753], ["Np", "2a", 0, 0, 0], ["Pu", "2d", 0.5, 0, 0.5], ["O", "4e", 0.1424, 0.2035, 0.4395], ["O", "4e", 0.2489, 0.7006, 0.447], ["O", "4e", 0.356, 0.0465, 0.2501]], "relaxed_in": "r²SCAN+U (U = 1 eV on Np and 1 eV on Pu)", "starting_structure": "a calculated one from the Alexandria database"}, "ground_state": {"method": "r²SCAN+U", "program": "our DFT code", "energy_above_hull_meV_per_atom": 21, "magnetic_order": "ferromagnetic"}, "run_times": {"this_property": ["Our DFT code, r²SCAN+U single point with Bader charges (20 atoms, 140 k-points, spin-polarised): 2.0 min on 16 vCPUs (Intel Xeon)."]}}